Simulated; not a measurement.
{"material": "amorphous La₀.₈Sc₀.₂O₁.₅ on GaN", "family": "amorphous insulators on GaN and silicon carbide", "design": {"channel": "GaN", "host": "La", "guest": "Sc", "share": 0.2, "nitrogen": 0}, "what": "one periodic stack of amorphous La₀.₈Sc₀.₂O₁.₅ and GaN(0001), with two interfaces", "formula": "Ga120La32Sc8H18N120O69", "method": "Quenched from the melt with the learned potential PET-MAD, and partly relaxed in r²SCAN with the channel's inner planes held. The barriers use this stack's line-up, HSE06 edges for the channel, and dielectric-dependent PBE0 edges for the vibrating glass. The channel is two mirrored halves, whose backs are capped with hydrogen and face each other across a gap.", "check_against_measurements": {"summary": "Barriers for holes were compared with 18 photoemission values from three groups, mostly of simple oxides on GaN. A change of insulator within one group's values was 0.63 eV off, against 1.03 eV for predicting no change, but among the metal oxides alone it was hardly better than predicting no change. Barriers for electrons failed the same check (1.6 eV off, no better than no change), and oxynitrides, the interface's own dipole and the other properties are unchecked.", "properties": {"barrier for holes": {"bar": "missed, with an error in a change of 0.63 eV, where 0.5 was allowed and predicting no change gives 1.03", "least_change_taken_as_resolved": "0.65 eV"}}, "failed": {"barrier for electrons": "an error in a change of 1.63 eV, against a bar of 0.50 and 1.60 for predicting no change"}}, "known_limit": "Against 12 measured cases on GaN and SiC, ten of this method's conduction edges were within about 0.8 eV, as often high as low. MgO's was about 3 eV too low, and that of an oxide of Al and Ti 1.5 eV too high. So a change in the barrier for electrons between insulators was no better than predicting none.", "caveats": ["By our own rule, a cell is partly crystallised if its cations' strongest Bragg peak is over half a perfect crystal's. Glassy ones have 0.15 to 0.4 of it, and some lie between.", "The hybrid's gaps of these glasses can miss those of real films by about 2 eV either way. Silica's is 9.9 eV against a measured 8.9 (Afanas'ev and Stesmans, 2000), and MgO's barriers on GaN are 2.3 eV for holes and 0.1 for electrons, against a measured 1.2 and 2.8 (Supardan and colleagues, 2019)."], "against_photoemission": "This very pair wasn't compared. In the check's La₂O₃ on GaN, the barrier for holes is 0.97 eV below one group's measured value. This design may miss by another amount.", "quench_ps": 13.8, "partly_crystallised": false, "strongest_bragg_peak_of_the_cations": 0.439, "barriers_ev": {"electrons": 1.839, "holes": 0.333}, "r2scan_gap_at_one_k_point_ev": 2.283, "largest_force_left_ev_angstrom": 0.266, "structure_from_learned_potential": {"lattice_angstrom": [[9.567, 5.524, 0.0], [-9.567, 5.524, 0.0], [0.0, 0.0, 47.864]], "sites_fractional": [["Ga", 0.0028, 0.5031, 0.5848], ["Ga", 0.1664, 0.8318, 0.5896], ["Ga", 0.0087, 0.0069, 0.5894], ["Ga", 0.1675, 0.3344, 0.586], ["Ga", 0.3404, 0.6715, 0.5906], ["Ga", 0.3387, 0.167, 0.5882], ["Ga", 0.499, 0.5018, 0.5768], ["Ga", 0.6723, 0.845, 0.5875], ["Ga", 0.4987, 0.9981, 0.5876], ["Ga", 0.6714, 0.3373, 0.5766], ["Ga", 0.8252, 0.6641, 0.5858], ["Ga", 0.8381, 0.1703, 0.5884], ["N", 0.1735, 0.67, 0.5742], ["N", 0.3317, 0.9981, 0.5742], ["N", 0.1742, 0.1701, 0.5732], ["N", 0.3332, 0.5042, 0.5729], ["N", 0.5029, 0.8358, 0.5736], ["N", 0.5022, 0.3352, 0.5714], ["N", 0.6648, 0.6723, 0.5722], ["N", 0.8412, 0.0063, 0.5737], ["N", 0.6671, 0.1668, 0.5734], ["N", 0.8363, 0.505, 0.5707], ["N", 0.9985, 0.8325, 0.5753], ["N", 0.0012, 0.3351, 0.5728], ["Ga", 0.169, 0.6686, 0.5329], ["Ga", 0.3325, 0.9989, 0.5329], ["Ga", 0.167, 0.1663, 0.5325], ["Ga", 0.33, 0.501, 0.5312], ["Ga", 0.5, 0.8328, 0.5327], ["Ga", 0.4977, 0.3311, 0.5296], ["Ga", 0.6691, 0.6704, 0.5308], ["Ga", 0.8353, 0.0011, 0.5328], ["Ga", 0.6668, 0.1631, 0.5313], ["Ga", 0.8364, 0.5031, 0.5301], ["Ga", 0.0015, 0.8348, 0.5332], ["Ga", 0.9995, 0.3328, 0.5321], ["N", 0.0, 0.5, 0.5186], ["N", 0.1667, 0.8333, 0.5186], ["N", 0.0, 0.0, 0.5186], ["N", 0.1667, 0.3333, 0.5186], ["N", 0.3333, 0.6667, 0.5186], ["N", 0.3333, 0.1667, 0.5186], ["N", 0.5, 0.5, 0.5186], ["N", 0.6667, 0.8333, 0.5186], ["N", 0.5, 0.0, 0.5186], ["N", 0.6667, 0.3333, 0.5186], ["N", 0.8333, 0.6667, 0.5186], ["N", 0.8333, 0.1667, 0.5186], ["Ga", 0.0, 0.5, 0.4777], ["Ga", 0.1667, 0.8333, 0.4777], ["Ga", 0.0, 0.0, 0.4777], ["Ga", 0.1667, 0.3333, 0.4777], ["Ga", 0.3333, 0.6667, 0.4777], ["Ga", 0.3333, 0.1667, 0.4777], ["Ga", 0.5, 0.5, 0.4777], ["Ga", 0.6667, 0.8333, 0.4777], ["Ga", 0.5, 0.0, 0.4777], ["Ga", 0.6667, 0.3333, 0.4777], ["Ga", 0.8333, 0.6667, 0.4777], ["Ga", 0.8333, 0.1667, 0.4777], ["N", 0.1667, 0.6667, 0.4643], ["N", 0.3333, 1.0, 0.4643], ["N", 0.1667, 0.1667, 0.4643], ["N", 0.3333, 0.5, 0.4643], ["N", 0.5, 0.8333, 0.4643], ["N", 0.5, 0.3333, 0.4643], ["N", 0.6667, 0.6667, 0.4643], ["N", 0.8333, 1.0, 0.4643], ["N", 0.6667, 0.1667, 0.4643], ["N", 0.8333, 0.5, 0.4643], ["N", 0.0, 0.8333, 0.4643], ["N", 1.0, 0.3333, 0.4643], ["Ga", 0.1667, 0.6667, 0.4234], ["Ga", 0.3333, 1.0, 0.4234], ["Ga", 0.1667, 0.1667, 0.4234], ["Ga", 0.3333, 0.5, 0.4234], ["Ga", 0.5, 0.8333, 0.4234], ["Ga", 0.5, 0.3333, 0.4234], ["Ga", 0.6667, 0.6667, 0.4234], ["Ga", 0.8333, 1.0, 0.4234], ["Ga", 0.6667, 0.1667, 0.4234], ["Ga", 0.8333, 0.5, 0.4234], ["Ga", 0.0, 0.8333, 0.4234], ["Ga", 1.0, 0.3333, 0.4234], ["N", 0.0, 0.5, 0.41], ["N", 0.1667, 0.8333, 0.41], ["N", 0.0, 0.0, 0.41], ["N", 0.1667, 0.3333, 0.41], ["N", 0.3333, 0.6667, 0.41], ["N", 0.3333, 0.1667, 0.41], ["N", 0.5, 0.5, 0.41], ["N", 0.6667, 0.8333, 0.41], ["N", 0.5, 0.0, 0.41], ["N", 0.6667, 0.3333, 0.41], ["N", 0.8333, 0.6667, 0.41], ["N", 0.8333, 0.1667, 0.41], ["Ga", 0.0, 0.5, 0.3691], ["Ga", 0.1667, 0.8333, 0.3691], ["Ga", 0.0, 0.0, 0.3691], ["Ga", 0.1667, 0.3333, 0.3691], ["Ga", 0.3333, 0.6667, 0.3691], ["Ga", 0.3333, 0.1667, 0.3691], ["Ga", 0.5, 0.5, 0.3691], ["Ga", 0.6667, 0.8333, 0.3691], ["Ga", 0.5, 0.0, 0.3691], ["Ga", 0.6667, 0.3333, 0.3691], ["Ga", 0.8333, 0.6667, 0.3691], ["Ga", 0.8333, 0.1667, 0.3691], ["N", 0.1667, 0.6667, 0.3558], ["N", 0.3333, 1.0, 0.3558], ["N", 0.1667, 0.1667, 0.3558], ["N", 0.3333, 0.5, 0.3558], ["N", 0.5, 0.8333, 0.3558], ["N", 0.5, 0.3333, 0.3558], ["N", 0.6667, 0.6667, 0.3558], ["N", 0.8333, 1.0, 0.3558], ["N", 0.6667, 0.1667, 0.3558], ["N", 0.8333, 0.5, 0.3558], ["N", 0.0, 0.8333, 0.3558], ["N", 1.0, 0.3333, 0.3558], ["H", 0.3333, 1.0, 0.3345], ["H", 0.1667, 0.1667, 0.3345], ["H", 0.3333, 0.5, 0.3345], ["H", 0.5, 0.8333, 0.3345], ["H", 0.6667, 0.6667, 0.3345], ["H", 0.6667, 0.1667, 0.3345], ["H", 0.8333, 0.5, 0.3345], ["H", 0.0, 0.8333, 0.3345], ["H", 1.0, 0.3333, 0.3345], ["Ga", 0.9896, 0.4876, 0.9984], ["Ga", 0.1612, 0.8288, 0.0006], ["Ga", 0.9976, 0.9986, 0.9974], ["Ga", 0.1699, 0.3389, 0.9967], ["Ga", 0.3381, 0.6755, 0.0013], ["Ga", 0.3327, 0.1658, 0.0066], ["Ga", 0.5027, 0.5004, 0.9986], ["Ga", 0.6731, 0.8296, 0.0015], ["Ga", 0.5062, 0.998, 0.0081], ["Ga", 0.6599, 0.3274, 0.9967], ["Ga", 0.8375, 0.6624, 0.0024], ["Ga", 0.8383, 0.165, 0.9973], ["N", 0.161, 0.6613, 0.0126], ["N", 0.3349, 0.9972, 0.0128], ["N", 0.166, 0.1675, 0.0119], ["N", 0.3369, 0.5041, 0.0122], ["N", 0.5088, 0.8345, 0.0161], ["N", 0.4989, 0.3323, 0.0134], ["N", 0.6678, 0.6604, 0.0142], ["N", 0.8371, 0.0016, 0.0133], ["N", 0.6714, 0.168, 0.0125], ["N", 0.8255, 0.4879, 0.0137], ["N", 0.0017, 0.8376, 0.0141], ["N", 0.0016, 0.3294, 0.0124], ["Ga", 0.1648, 0.6646, 0.0539], ["Ga", 0.3319, 0.9983, 0.0559], ["Ga", 0.1638, 0.167, 0.0541], ["Ga", 0.3337, 0.4997, 0.0534], ["Ga", 0.5012, 0.8314, 0.0563], ["Ga", 0.5026, 0.3359, 0.0547], ["Ga", 0.6666, 0.6654, 0.0546], ["Ga", 0.8343, 0.001, 0.0539], ["Ga", 0.6709, 0.1702, 0.0544], ["Ga", 0.8328, 0.498, 0.0541], ["Ga", 0.9997, 0.8346, 0.0545], ["Ga", 0.0005, 0.333, 0.0533], ["N", 0.0, 0.5, 0.0676], ["N", 0.1667, 0.8333, 0.0676], ["N", 0.0, 0.0, 0.0676], ["N", 0.1667, 0.3333, 0.0676], ["N", 0.3333, 0.6667, 0.0676], ["N", 0.3333, 0.1667, 0.0676], ["N", 0.5, 0.5, 0.0676], ["N", 0.6667, 0.8333, 0.0676], ["N", 0.5, 0.0, 0.0676], ["N", 0.6667, 0.3333, 0.0676], ["N", 0.8333, 0.6667, 0.0676], ["N", 0.8333, 0.1667, 0.0676], ["Ga", 0.0, 0.5, 0.1085], ["Ga", 0.1667, 0.8333, 0.1085], ["Ga", 0.0, 0.0, 0.1085], ["Ga", 0.1667, 0.3333, 0.1085], ["Ga", 0.3333, 0.6667, 0.1085], ["Ga", 0.3333, 0.1667, 0.1085], ["Ga", 0.5, 0.5, 0.1085], ["Ga", 0.6667, 0.8333, 0.1085], ["Ga", 0.5, 0.0, 0.1085], ["Ga", 0.6667, 0.3333, 0.1085], ["Ga", 0.8333, 0.6667, 0.1085], ["Ga", 0.8333, 0.1667, 0.1085], ["N", 0.1667, 0.6667, 0.1219], ["N", 0.3333, 1.0, 0.1219], ["N", 0.1667, 0.1667, 0.1219], ["N", 0.3333, 0.5, 0.1219], ["N", 0.5, 0.8333, 0.1219], ["N", 0.5, 0.3333, 0.1219], ["N", 0.6667, 0.6667, 0.1219], ["N", 0.8333, 1.0, 0.1219], ["N", 0.6667, 0.1667, 0.1219], ["N", 0.8333, 0.5, 0.1219], ["N", 0.0, 0.8333, 0.1219], ["N", 1.0, 0.3333, 0.1219], ["Ga", 0.1667, 0.6667, 0.1628], ["Ga", 0.3333, 1.0, 0.1628], ["Ga", 0.1667, 0.1667, 0.1628], ["Ga", 0.3333, 0.5, 0.1628], ["Ga", 0.5, 0.8333, 0.1628], ["Ga", 0.5, 0.3333, 0.1628], ["Ga", 0.6667, 0.6667, 0.1628], ["Ga", 0.8333, 1.0, 0.1628], ["Ga", 0.6667, 0.1667, 0.1628], ["Ga", 0.8333, 0.5, 0.1628], ["Ga", 0.0, 0.8333, 0.1628], ["Ga", 1.0, 0.3333, 0.1628], ["N", 0.0, 0.5, 0.1762], ["N", 0.1667, 0.8333, 0.1762], ["N", 0.0, 0.0, 0.1762], ["N", 0.1667, 0.3333, 0.1762], ["N", 0.3333, 0.6667, 0.1762], ["N", 0.3333, 0.1667, 0.1762], ["N", 0.5, 0.5, 0.1762], ["N", 0.6667, 0.8333, 0.1762], ["N", 0.5, 0.0, 0.1762], ["N", 0.6667, 0.3333, 0.1762], ["N", 0.8333, 0.6667, 0.1762], ["N", 0.8333, 0.1667, 0.1762], ["Ga", 0.0, 0.5, 0.217], ["Ga", 0.1667, 0.8333, 0.217], ["Ga", 0.0, 0.0, 0.217], ["Ga", 0.1667, 0.3333, 0.217], ["Ga", 0.3333, 0.6667, 0.217], ["Ga", 0.3333, 0.1667, 0.217], ["Ga", 0.5, 0.5, 0.217], ["Ga", 0.6667, 0.8333, 0.217], ["Ga", 0.5, 0.0, 0.217], ["Ga", 0.6667, 0.3333, 0.217], ["Ga", 0.8333, 0.6667, 0.217], ["Ga", 0.8333, 0.1667, 0.217], ["N", 0.1667, 0.6667, 0.2304], ["N", 0.3333, 1.0, 0.2304], ["N", 0.1667, 0.1667, 0.2304], ["N", 0.3333, 0.5, 0.2304], ["N", 0.5, 0.8333, 0.2304], ["N", 0.5, 0.3333, 0.2304], ["N", 0.6667, 0.6667, 0.2304], ["N", 0.8333, 1.0, 0.2304], ["N", 0.6667, 0.1667, 0.2304], ["N", 0.8333, 0.5, 0.2304], ["N", 0.0, 0.8333, 0.2304], ["N", 1.0, 0.3333, 0.2304], ["H", 0.3333, 1.0, 0.2517], ["H", 0.1667, 0.1667, 0.2517], ["H", 0.3333, 0.5, 0.2517], ["H", 0.5, 0.8333, 0.2517], ["H", 0.6667, 0.6667, 0.2517], ["H", 0.6667, 0.1667, 0.2517], ["H", 0.8333, 0.5, 0.2517], ["H", 0.0, 0.8333, 0.2517], ["H", 1.0, 0.3333, 0.2517], ["La", 0.0501, 0.6132, 0.7173], ["O", 0.6081, 0.0332, 0.7439], ["O", 0.6067, 0.0366, 0.9239], ["O", 0.605, 0.283, 0.96], ["O", 0.3293, 0.512, 0.7567], ["O", 0.3164, 0.0971, 0.9305], ["O", 0.3842, 0.1994, 0.625], ["La", 0.9983, 0.0735, 0.8005], ["La", 0.0361, 0.3921, 0.6556], ["La", 0.3251, 0.4442, 0.7064], ["La", 0.5575, 0.5685, 0.8773], ["O", 0.2118, 0.6652, 0.9222], ["Sc", 0.2525, 0.2462, 0.6453], ["O", 0.0529, 0.1992, 0.8607], ["O", 0.1655, 0.6511, 0.7654], ["O", 0.9931, 0.3867, 0.8971], ["O", 0.1788, 0.3493, 0.624], ["Sc", 0.4603, 0.319, 0.9331], ["O", 0.3744, 0.2287, 0.8558], ["La", 0.1042, 0.4229, 0.7788], ["Sc", 0.9139, 0.983, 0.8674], ["O", 0.4993, 0.0667, 0.6819], ["O", 0.4161, 0.4177, 0.6646], ["O", 0.6317, 0.5726, 0.7664], ["La", 0.4116, 0.3593, 0.7736], ["O", 0.8379, 0.0414, 0.9018], ["O", 0.3861, 0.7486, 0.9663], ["La", 0.0741, 0.2339, 0.9173], ["O", 0.7754, 0.6156, 0.6229], ["O", 0.8797, 0.6611, 0.9658], ["O", 0.3571, 0.2475, 0.7299], ["O", 0.7777, 0.7606, 0.676], ["O", 0.9742, 0.5059, 0.6223], ["O", 0.774, 0.7516, 0.8634], ["O", 0.5127, 0.6823, 0.7104], ["O", 0.1279, 0.4754, 0.8345], ["O", 0.2106, 0.2943, 0.801], ["Sc", 0.7331, 0.9688, 0.9373], ["La", 0.0993, 0.8204, 0.778], ["La", 0.867, 0.0072, 0.6568], ["O", 0.8263, 0.223, 0.6793], ["O", 0.5113, 0.4923, 0.9599], ["Sc", 0.9543, 0.6561, 0.6416], ["O", 0.8322, 0.1531, 0.9587], ["La", 0.4002, 0.7488, 0.7477], ["O", 0.8957, 0.2254, 0.7995], ["O", 0.9419, 0.5582, 0.6752], ["O", 0.6338, 0.4426, 0.9098], ["O", 0.7771, 0.0049, 0.8404], ["La", 0.5838, 0.2829, 0.8373], ["La", 0.2395, 0.0106, 0.8675], ["O", 0.0418, 0.0388, 0.6272], ["La", 0.7686, 0.2919, 0.9248], ["La", 0.104, 0.0911, 0.7224], ["O", 0.932, 0.7138, 0.7414], ["La", 0.2684, 0.372, 0.8458], ["O", 0.1266, 0.028, 0.7676], ["O", 0.3414, 0.3759, 0.9092], ["O", 0.7809, 0.9236, 0.7774], ["O", 0.6996, 0.8179, 0.9645], ["La", 0.3767, 0.9131, 0.9344], ["O", 0.6911, 0.2127, 0.8751], ["O", 0.4892, 0.791, 0.7982], ["La", 0.6622, 0.7206, 0.8049], ["O", 0.5261, 0.4991, 0.8294], ["Sc", 0.0438, 0.6483, 0.9424], ["O", 0.3574, 0.8912, 0.8854], ["Sc", 0.1033, 0.9508, 0.9338], ["O", 0.8688, 0.9957, 0.7103], ["O", 0.9909, 0.7434, 0.913], ["O", 0.9021, 0.4082, 0.7466], ["Sc", 0.3624, 0.8589, 0.813], ["O", 0.878, 0.7076, 0.8029], ["La", 0.837, 0.1851, 0.7248], ["O", 0.1779, 0.5231, 0.6934], ["O", 0.153, 0.8088, 0.629], ["O", 0.3552, 0.9351, 0.7769], ["O", 0.129, 0.214, 0.6793], ["O", 0.1875, 0.3596, 0.959], ["La", 0.347, 0.8403, 0.6571], ["O", 0.9571, 0.461, 0.9603], ["La", 0.1913, 0.6367, 0.874], ["La", 0.9291, 0.688, 0.8472], ["O", 0.5827, 0.2881, 0.7875], ["O", 0.18, 0.7909, 0.8345], ["O", 0.5098, 0.0304, 0.8313], ["O", 0.8211, 0.457, 0.831], ["O", 0.3666, 0.6813, 0.6288], ["La", 0.6412, 0.2039, 0.6496], ["O", 0.6929, 0.8491, 0.6255], ["O", 0.0056, 0.0119, 0.9587], ["O", 0.2811, 0.838, 0.7143], ["O", 0.5929, 0.7462, 0.9126], ["O", 0.8302, 0.1793, 0.6264], ["La", 0.6002, 0.9721, 0.874], ["O", 0.0593, 0.2442, 0.7435], ["O", 0.1654, 0.8389, 0.9619], ["O", 0.076, 0.0232, 0.8978], ["La", 0.7892, 0.491, 0.7767], ["La", 0.3625, 0.5756, 0.9351], ["La", 0.9089, 0.2933, 0.8498], ["O", 0.0367, 0.9482, 0.8392], ["La", 0.5918, 0.6366, 0.6486], ["O", 0.5047, 0.0018, 0.6261], ["La", 0.4304, 0.0666, 0.7278], ["La", 0.7467, 0.7601, 0.724], ["O", 0.3655, 0.5969, 0.874], ["La", 0.7458, 0.6713, 0.9337], ["La", 0.6668, 0.0512, 0.7912]]}, "structure_after_r2scan": {"lattice_angstrom": [[9.567, 5.524, 0.0], [-9.567, 5.524, 0.0], [0.0, 0.0, 47.864]], "sites_fractional": [["Ga", 0.9978, 0.5009, 0.5862], ["Ga", 0.1576, 0.8259, 0.5909], ["Ga", 0.0046, 0.0036, 0.5886], ["Ga", 0.1635, 0.3315, 0.5864], ["Ga", 0.3365, 0.6686, 0.5903], ["Ga", 0.3342, 0.1622, 0.5876], ["Ga", 0.4985, 0.4997, 0.5781], ["Ga", 0.6691, 0.8407, 0.588], ["Ga", 0.4942, 0.9947, 0.5873], ["Ga", 0.67, 0.3379, 0.5784], ["Ga", 0.8193, 0.6573, 0.586], ["Ga", 0.8352, 0.1681, 0.5881], ["N", 0.1692, 0.6672, 0.5746], ["N", 0.3257, 0.9922, 0.5741], ["N", 0.1707, 0.1679, 0.5728], ["N", 0.3314, 0.5011, 0.5732], ["N", 0.5005, 0.8332, 0.5735], ["N", 0.4995, 0.3325, 0.5715], ["N", 0.6624, 0.6706, 0.5717], ["N", 0.8372, 0.0033, 0.5735], ["N", 0.6636, 0.1657, 0.5736], ["N", 0.8342, 0.5026, 0.5703], ["N", 0.9929, 0.8281, 0.5752], ["N", 0.9984, 0.3341, 0.5728], ["Ga", 0.168, 0.6681, 0.5335], ["Ga", 0.3313, 0.9976, 0.5332], ["Ga", 0.1667, 0.1664, 0.5326], ["Ga", 0.3302, 0.5008, 0.5318], ["Ga", 0.4999, 0.8325, 0.533], ["Ga", 0.498, 0.3311, 0.5302], ["Ga", 0.6685, 0.67, 0.5311], ["Ga", 0.8347, 0.0006, 0.533], ["Ga", 0.6665, 0.1638, 0.5319], ["Ga", 0.8359, 0.5023, 0.5304], ["Ga", 0.0005, 0.8337, 0.5336], ["Ga", 0.9993, 0.3332, 0.5325], ["N", 0.0, 0.5, 0.5186], ["N", 0.1667, 0.8333, 0.5186], ["N", 0.0, 0.0, 0.5186], ["N", 0.1667, 0.3333, 0.5186], ["N", 0.3333, 0.6667, 0.5186], ["N", 0.3333, 0.1667, 0.5186], ["N", 0.5, 0.5, 0.5186], ["N", 0.6667, 0.8333, 0.5186], ["N", 0.5, 0.0, 0.5186], ["N", 0.6667, 0.3333, 0.5186], ["N", 0.8333, 0.6667, 0.5186], ["N", 0.8333, 0.1667, 0.5186], ["Ga", 0.0, 0.5, 0.4777], ["Ga", 0.1667, 0.8333, 0.4777], ["Ga", 0.0, 0.0, 0.4777], ["Ga", 0.1667, 0.3333, 0.4777], ["Ga", 0.3333, 0.6667, 0.4777], ["Ga", 0.3333, 0.1667, 0.4777], ["Ga", 0.5, 0.5, 0.4777], ["Ga", 0.6667, 0.8333, 0.4777], ["Ga", 0.5, 0.0, 0.4777], ["Ga", 0.6667, 0.3333, 0.4777], ["Ga", 0.8333, 0.6667, 0.4777], ["Ga", 0.8333, 0.1667, 0.4777], ["N", 0.1667, 0.6667, 0.4643], ["N", 0.3333, 1.0, 0.4643], ["N", 0.1667, 0.1667, 0.4643], ["N", 0.3333, 0.5, 0.4643], ["N", 0.5, 0.8333, 0.4643], ["N", 0.5, 0.3333, 0.4643], ["N", 0.6667, 0.6667, 0.4643], ["N", 0.8333, 1.0, 0.4643], ["N", 0.6667, 0.1667, 0.4643], ["N", 0.8333, 0.5, 0.4643], ["N", 0.0, 0.8333, 0.4643], ["N", 1.0, 0.3333, 0.4643], ["Ga", 0.1667, 0.6667, 0.4234], ["Ga", 0.3333, 1.0, 0.4234], ["Ga", 0.1667, 0.1667, 0.4234], ["Ga", 0.3333, 0.5, 0.4234], ["Ga", 0.5, 0.8333, 0.4234], ["Ga", 0.5, 0.3333, 0.4234], ["Ga", 0.6667, 0.6667, 0.4234], ["Ga", 0.8333, 1.0, 0.4234], ["Ga", 0.6667, 0.1667, 0.4234], ["Ga", 0.8333, 0.5, 0.4234], ["Ga", 0.0, 0.8333, 0.4234], ["Ga", 1.0, 0.3333, 0.4234], ["N", 0.0, 0.5, 0.41], ["N", 0.1667, 0.8333, 0.41], ["N", 0.0, 0.0, 0.41], ["N", 0.1667, 0.3333, 0.41], ["N", 0.3333, 0.6667, 0.41], ["N", 0.3333, 0.1667, 0.41], ["N", 0.5, 0.5, 0.41], ["N", 0.6667, 0.8333, 0.41], ["N", 0.5, 0.0, 0.41], ["N", 0.6667, 0.3333, 0.41], ["N", 0.8333, 0.6667, 0.41], ["N", 0.8333, 0.1667, 0.41], ["Ga", 0.0, 0.5, 0.3691], ["Ga", 0.1667, 0.8333, 0.3691], ["Ga", 0.0, 0.0, 0.3691], ["Ga", 0.1667, 0.3333, 0.3691], ["Ga", 0.3333, 0.6667, 0.3691], ["Ga", 0.3333, 0.1667, 0.3691], ["Ga", 0.5, 0.5, 0.3691], ["Ga", 0.6667, 0.8333, 0.3691], ["Ga", 0.5, 0.0, 0.3691], ["Ga", 0.6667, 0.3333, 0.3691], ["Ga", 0.8333, 0.6667, 0.3691], ["Ga", 0.8333, 0.1667, 0.3691], ["N", 0.1667, 0.6667, 0.3558], ["N", 0.3333, 1.0, 0.3558], ["N", 0.1667, 0.1667, 0.3558], ["N", 0.3333, 0.5, 0.3558], ["N", 0.5, 0.8333, 0.3558], ["N", 0.5, 0.3333, 0.3558], ["N", 0.6667, 0.6667, 0.3558], ["N", 0.8333, 1.0, 0.3558], ["N", 0.6667, 0.1667, 0.3558], ["N", 0.8333, 0.5, 0.3558], ["N", 0.0, 0.8333, 0.3558], ["N", 1.0, 0.3333, 0.3558], ["H", 0.3333, 1.0, 0.3345], ["H", 0.1667, 0.1667, 0.3345], ["H", 0.3333, 0.5, 0.3345], ["H", 0.5, 0.8333, 0.3345], ["H", 0.6667, 0.6667, 0.3345], ["H", 0.6667, 0.1667, 0.3345], ["H", 0.8333, 0.5, 0.3345], ["H", 0.0, 0.8333, 0.3345], ["H", 1.0, 0.3333, 0.3345], ["Ga", 0.9881, 0.4865, 0.9982], ["Ga", 0.1594, 0.8293, 0.0004], ["Ga", 0.998, 0.0003, 0.9974], ["Ga", 0.1691, 0.3388, 0.9977], ["Ga", 0.3395, 0.6822, 0.0019], ["Ga", 0.334, 0.1668, 0.0049], ["Ga", 0.5022, 0.5017, 0.9984], ["Ga", 0.6743, 0.8299, 0.0007], ["Ga", 0.5038, 0.9942, 0.0056], ["Ga", 0.6585, 0.3284, 0.9962], ["Ga", 0.8349, 0.662, 0.0006], ["Ga", 0.8361, 0.1642, 0.9962], ["N", 0.1599, 0.6621, 0.0127], ["N", 0.3342, 0.9972, 0.0126], ["N", 0.1674, 0.1681, 0.0122], ["N", 0.3367, 0.5078, 0.0121], ["N", 0.5119, 0.8359, 0.0166], ["N", 0.4982, 0.3338, 0.0135], ["N", 0.668, 0.661, 0.0139], ["N", 0.8367, 0.0023, 0.0131], ["N", 0.6687, 0.1666, 0.0117], ["N", 0.8251, 0.4897, 0.0133], ["N", 0.9988, 0.8362, 0.0136], ["N", 0.9991, 0.3281, 0.0125], ["Ga", 0.1643, 0.6646, 0.0537], ["Ga", 0.3324, 0.9987, 0.0552], ["Ga", 0.1645, 0.1668, 0.0539], ["Ga", 0.334, 0.5005, 0.0532], ["Ga", 0.502, 0.8325, 0.0562], ["Ga", 0.5021, 0.3356, 0.0543], ["Ga", 0.6668, 0.6657, 0.0541], ["Ga", 0.8341, 0.0012, 0.0534], ["Ga", 0.67, 0.1694, 0.0535], ["Ga", 0.8323, 0.4985, 0.0536], ["Ga", 0.9987, 0.8341, 0.054], ["Ga", 0.9996, 0.3325, 0.0532], ["N", 0.0, 0.5, 0.0676], ["N", 0.1667, 0.8333, 0.0676], ["N", 0.0, 0.0, 0.0676], ["N", 0.1667, 0.3333, 0.0676], ["N", 0.3333, 0.6667, 0.0676], ["N", 0.3333, 0.1667, 0.0676], ["N", 0.5, 0.5, 0.0676], ["N", 0.6667, 0.8333, 0.0676], ["N", 0.5, 0.0, 0.0676], ["N", 0.6667, 0.3333, 0.0676], ["N", 0.8333, 0.6667, 0.0676], ["N", 0.8333, 0.1667, 0.0676], ["Ga", 0.0, 0.5, 0.1085], ["Ga", 0.1667, 0.8333, 0.1085], ["Ga", 0.0, 0.0, 0.1085], ["Ga", 0.1667, 0.3333, 0.1085], ["Ga", 0.3333, 0.6667, 0.1085], ["Ga", 0.3333, 0.1667, 0.1085], ["Ga", 0.5, 0.5, 0.1085], ["Ga", 0.6667, 0.8333, 0.1085], ["Ga", 0.5, 0.0, 0.1085], ["Ga", 0.6667, 0.3333, 0.1085], ["Ga", 0.8333, 0.6667, 0.1085], ["Ga", 0.8333, 0.1667, 0.1085], ["N", 0.1667, 0.6667, 0.1219], ["N", 0.3333, 1.0, 0.1219], ["N", 0.1667, 0.1667, 0.1219], ["N", 0.3333, 0.5, 0.1219], ["N", 0.5, 0.8333, 0.1219], ["N", 0.5, 0.3333, 0.1219], ["N", 0.6667, 0.6667, 0.1219], ["N", 0.8333, 1.0, 0.1219], ["N", 0.6667, 0.1667, 0.1219], ["N", 0.8333, 0.5, 0.1219], ["N", 0.0, 0.8333, 0.1219], ["N", 1.0, 0.3333, 0.1219], ["Ga", 0.1667, 0.6667, 0.1628], ["Ga", 0.3333, 1.0, 0.1628], ["Ga", 0.1667, 0.1667, 0.1628], ["Ga", 0.3333, 0.5, 0.1628], ["Ga", 0.5, 0.8333, 0.1628], ["Ga", 0.5, 0.3333, 0.1628], ["Ga", 0.6667, 0.6667, 0.1628], ["Ga", 0.8333, 1.0, 0.1628], ["Ga", 0.6667, 0.1667, 0.1628], ["Ga", 0.8333, 0.5, 0.1628], ["Ga", 0.0, 0.8333, 0.1628], ["Ga", 1.0, 0.3333, 0.1628], ["N", 0.0, 0.5, 0.1762], ["N", 0.1667, 0.8333, 0.1762], ["N", 0.0, 0.0, 0.1762], ["N", 0.1667, 0.3333, 0.1762], ["N", 0.3333, 0.6667, 0.1762], ["N", 0.3333, 0.1667, 0.1762], ["N", 0.5, 0.5, 0.1762], ["N", 0.6667, 0.8333, 0.1762], ["N", 0.5, 0.0, 0.1762], ["N", 0.6667, 0.3333, 0.1762], ["N", 0.8333, 0.6667, 0.1762], ["N", 0.8333, 0.1667, 0.1762], ["Ga", 0.0, 0.5, 0.217], ["Ga", 0.1667, 0.8333, 0.217], ["Ga", 0.0, 0.0, 0.217], ["Ga", 0.1667, 0.3333, 0.217], ["Ga", 0.3333, 0.6667, 0.217], ["Ga", 0.3333, 0.1667, 0.217], ["Ga", 0.5, 0.5, 0.217], ["Ga", 0.6667, 0.8333, 0.217], ["Ga", 0.5, 0.0, 0.217], ["Ga", 0.6667, 0.3333, 0.217], ["Ga", 0.8333, 0.6667, 0.217], ["Ga", 0.8333, 0.1667, 0.217], ["N", 0.1667, 0.6667, 0.2304], ["N", 0.3333, 1.0, 0.2304], ["N", 0.1667, 0.1667, 0.2304], ["N", 0.3333, 0.5, 0.2304], ["N", 0.5, 0.8333, 0.2304], ["N", 0.5, 0.3333, 0.2304], ["N", 0.6667, 0.6667, 0.2304], ["N", 0.8333, 1.0, 0.2304], ["N", 0.6667, 0.1667, 0.2304], ["N", 0.8333, 0.5, 0.2304], ["N", 0.0, 0.8333, 0.2304], ["N", 1.0, 0.3333, 0.2304], ["H", 0.3333, 1.0, 0.2517], ["H", 0.1667, 0.1667, 0.2517], ["H", 0.3333, 0.5, 0.2517], ["H", 0.5, 0.8333, 0.2517], ["H", 0.6667, 0.6667, 0.2517], ["H", 0.6667, 0.1667, 0.2517], ["H", 0.8333, 0.5, 0.2517], ["H", 0.0, 0.8333, 0.2517], ["H", 1.0, 0.3333, 0.2517], ["La", 0.039, 0.6015, 0.7168], ["O", 0.5921, 0.0151, 0.7439], ["O", 0.5873, 0.0412, 0.9246], ["O", 0.595, 0.2859, 0.9602], ["O", 0.3182, 0.4916, 0.7542], ["O", 0.3084, 0.1101, 0.933], ["O", 0.3731, 0.1872, 0.6243], ["La", 0.9785, 0.0646, 0.8026], ["La", 0.0204, 0.387, 0.6553], ["La", 0.3112, 0.4152, 0.7047], ["La", 0.5369, 0.586, 0.8758], ["O", 0.2033, 0.6588, 0.9233], ["Sc", 0.2334, 0.2244, 0.6444], ["O", 0.0288, 0.1733, 0.8534], ["O", 0.1455, 0.6338, 0.7645], ["O", 0.9715, 0.3685, 0.898], ["O", 0.1643, 0.3377, 0.6242], ["Sc", 0.4537, 0.3292, 0.9325], ["O", 0.3316, 0.2024, 0.848], ["La", 0.086, 0.404, 0.7774], ["Sc", 0.8892, 0.9678, 0.8691], ["O", 0.4835, 0.0556, 0.6815], ["O", 0.3982, 0.3993, 0.662], ["O", 0.6271, 0.5397, 0.7588], ["La", 0.3627, 0.2951, 0.7729], ["O", 0.8179, 0.034, 0.9028], ["O", 0.3912, 0.7732, 0.9678], ["La", 0.0388, 0.2216, 0.923], ["O", 0.7463, 0.5831, 0.6208], ["O", 0.8641, 0.6556, 0.9635], ["O", 0.3339, 0.2152, 0.7278], ["O", 0.809, 0.7336, 0.6704], ["O", 0.9567, 0.4999, 0.6227], ["O", 0.7735, 0.7465, 0.8764], ["O", 0.5238, 0.6496, 0.698], ["O", 0.1049, 0.4616, 0.8372], ["O", 0.1971, 0.297, 0.8021], ["Sc", 0.6992, 0.9548, 0.9362], ["La", 0.0844, 0.8145, 0.7789], ["La", 0.8651, 0.0025, 0.6564], ["O", 0.8149, 0.2005, 0.679], ["O", 0.5035, 0.4944, 0.9598], ["Sc", 0.9188, 0.6514, 0.6456], ["O", 0.8259, 0.1474, 0.9577], ["La", 0.3763, 0.7246, 0.7471], ["O", 0.8685, 0.2127, 0.7985], ["O", 0.922, 0.5367, 0.6757], ["O", 0.6275, 0.4418, 0.9092], ["O", 0.7472, 0.9849, 0.8426], ["La", 0.5576, 0.267, 0.8392], ["La", 0.202, 0.986, 0.8634], ["O", 0.039, 0.0347, 0.626], ["La", 0.7454, 0.2876, 0.923], ["La", 0.0789, 0.0525, 0.7242], ["O", 0.9808, 0.7835, 0.7341], ["La", 0.2435, 0.36, 0.8475], ["O", 0.1468, 0.0429, 0.7725], ["O", 0.3483, 0.4061, 0.9067], ["O", 0.7675, 0.907, 0.7791], ["O", 0.697, 0.8164, 0.9637], ["La", 0.3592, 0.9155, 0.9335], ["O", 0.6657, 0.2006, 0.8748], ["O", 0.4656, 0.761, 0.7947], ["La", 0.6315, 0.6792, 0.7948], ["O", 0.5622, 0.5066, 0.8328], ["Sc", 0.0341, 0.6478, 0.9426], ["O", 0.3258, 0.8891, 0.8857], ["Sc", 0.1001, 0.9581, 0.9329], ["O", 0.8461, 0.9649, 0.7078], ["O", 0.9976, 0.7513, 0.9124], ["O", 0.8856, 0.392, 0.7446], ["Sc", 0.3362, 0.8196, 0.8129], ["O", 0.8544, 0.6746, 0.7988], ["La", 0.8207, 0.1599, 0.7252], ["O", 0.1591, 0.4994, 0.6952], ["O", 0.1306, 0.797, 0.6297], ["O", 0.3362, 0.9044, 0.7766], ["O", 0.1155, 0.1842, 0.6796], ["O", 0.1834, 0.3574, 0.9601], ["La", 0.331, 0.8318, 0.6566], ["O", 0.9543, 0.4604, 0.9607], ["La", 0.1723, 0.6325, 0.8742], ["La", 0.8819, 0.6602, 0.8447], ["O", 0.5503, 0.2538, 0.7888], ["O", 0.1497, 0.7695, 0.8334], ["O", 0.477, 0.9952, 0.8311], ["O", 0.7977, 0.4279, 0.8292], ["O", 0.3575, 0.6735, 0.6284], ["La", 0.6337, 0.1921, 0.6499], ["O", 0.6879, 0.839, 0.6256], ["O", 0.0094, 0.0207, 0.9592], ["O", 0.2784, 0.8123, 0.711], ["O", 0.5656, 0.7605, 0.9134], ["O", 0.8256, 0.1722, 0.6258], ["La", 0.5677, 0.9508, 0.8739], ["O", 0.0339, 0.209, 0.7461], ["O", 0.1527, 0.8376, 0.9622], ["O", 0.0647, 0.0306, 0.8977], ["La", 0.7618, 0.4429, 0.7782], ["La", 0.3552, 0.5801, 0.9385], ["La", 0.8846, 0.2755, 0.8498], ["O", 0.9892, 0.9104, 0.8381], ["La", 0.57, 0.6231, 0.6501], ["O", 0.4954, 0.9932, 0.6254], ["La", 0.412, 0.0407, 0.7273], ["La", 0.7465, 0.7268, 0.7175], ["O", 0.3767, 0.6509, 0.8636], ["La", 0.7447, 0.6791, 0.9292], ["La", 0.6401, 0.0248, 0.7924]]}, "definitions": "The barrier for holes is the channel's valence edge less the insulator's, and that for electrons is the insulator's conduction edge less the channel's. By our own rule, the glass's valence edge passes over one filled level for every 20 anions, which in oxides usually puts it 0.2 to 0.7 eV under the highest, and with nitrogen can put it further. Its conduction edge passes over up to as many empty levels that are spread over fewer than ten atoms.", "run_times": ["r²SCAN and HSE06 on the channel's crystal (4 atoms): 11 s on 16 vCPUs (Intel Xeon).", "melt, quench and vibrations of the glass with PET-MAD, 6 runs (100 atoms): 1,864 to 2,225 s each on 4 vCPUs (AMD EPYC).", "r²SCAN relaxation of the glass in the DFT code, 6 runs (100 atoms): 293 to 573 s each on 16 vCPUs (AMD EPYC, Intel Xeon).", "levels of the glass in the DFT code, once with HSE06 and twice with dielectric-dependent PBE0, 6 runs (100 atoms): 297 to 589 s each on 16 vCPUs (AMD EPYC, Intel Xeon).", "melt and quench of the insulator on the channel with PET-MAD, 10 runs (277 atoms): 613 to 1,543 s each on 16 vCPUs (AMD EPYC, Intel Xeon).", "r²SCAN relaxation of the stack in the DFT code, 10 runs (367 atoms): 450 to 1,700 s each on 16 vCPUs (AMD EPYC, Intel Xeon)."]}